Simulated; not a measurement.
{"formula": "Sr3PuO6", "space_group": "R-3", "property": "Bader charges", "method": {"name": "r²SCAN+U (U = 1 eV on Pu), with Bader's analysis of the density", "program": "our DFT code", "known_error": "In our tests on over 100 crystals, our DFT code's and VASP's mean charges of an element differed by 0.01 e in the median, and by about 0.3 e at most, in perchlorates, where our DFT code's match a calculation with all the electrons."}, "notes": ["A Bader charge is not an oxidation state: in a salt it's usually smaller, and in an alloy it also counts how the atoms share the space.", "Our own script averages the atoms' charges, and gives any maximum of the density on a bond between two like atoms of a non-metal or metalloid to those atoms.", "The values leave out spin–orbit coupling.", "The remaining notes are on the crystal's structure and ground state.", "With spin–orbit coupling a gap in r²SCAN+U is usually too narrow, so it needn't be nearer the real one than the gap without.", "r²SCAN+U can choose the wrong magnetic order, or give one to a crystal that really has none."], "caution": "The crystal's structure or ground state is in some doubt; see the notes after the results.", "structure": {"cell": {"a": 10.053, "c": 11.86}, "sites": [["Sr", "18f", 0.0379, 0.2677, 0.2102], ["Pu", "3a", 0, 0, 0], ["Pu", "3b", 0, 0, 0.5], ["O", "18f", 0.0255, 0.1743, 0.8927], ["O", "18f", 0.0283, 0.1893, 0.4082]], "relaxed_in": "r²SCAN+U (U = 1 eV on Pu)", "starting_structure": "a calculated one from the Alexandria database"}, "values": {"mean_charges_e": {"Sr": 1.61, "Pu": 2.64, "O": -1.25}, "mean_basin_volumes_Å3": {"Sr": 17.9, "Pu": 14.1, "O": 17.5}}, "ground_state": {"method": "r²SCAN+U", "program": "our DFT code", "energy_above_hull_meV_per_atom": 0, "magnetic_order": "ferromagnetic", "kind_of_order_is_decided_in_this_method": false}, "notes_on_the_results": {"notes": ["The remaining notes are on the crystal's structure and ground state.", "The ground state's moments on plutonium are the spins alone, without the orbital moments that spin–orbit coupling brings. The real moments on plutonium, and their order, may be quite different, or they may vanish.", "The magnetic order is undecided, since the lowest states are too close to rank with confidence.", "The gap depends on the order: in r²SCAN+U and on the same k-points, another state, with opposed spins and no net moment, has a gap that is 0.09 eV wider.", "An order of the f orbitals shifts atoms by up to 0.01 Å, which is averaged out in the structure that is given."]}, "run_times": {"this_property": ["Our DFT code, r²SCAN+U single point with Bader charges (20 atoms, 128 k-points, spin-polarised): 1.7 min on 16 vCPUs (Intel Xeon)."]}}